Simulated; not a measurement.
{"formula": "CaSbF5", "space_group": "C2/c", "property": "electric field gradients and quadrupole couplings", "method": {"name": "r²SCAN", "program": "dft", "known_error": "In our tests on 74 crystals, 83 quadrupole couplings of various elements lay typically 10% from the measured ones, and within 25% four times in five, though small ones can be far off."}, "notes": ["The gradients are for atoms at rest. Vzz is the tensor's principal value of largest size. A coupling is the size of eQVzz/h, for the isotope's tabulated quadrupole moment Q (Stone, IAEA, INDC(NDS)-0833, 2021). A site's number counts its element's sites in the structure's order.", "Spin–orbit coupling is left out, which can move the gradients at and beside Sb. In our tests it moved some heavy elements' by next to nothing, and Bi's in Bi₂Se₃ by over half.", "The remaining notes are on the crystal's structure and ground state.", "The gap of a halide in r²SCAN is typically 25 to 35% too narrow, by our tests."], "caution": "Some of these results are doubtful; see the notes after them.", "structure": {"cell": {"a": 9.559, "b": 7.002, "c": 8.188, "beta": 114.83}, "sites": [["Ca", "4e", 0, 0.4687, 0.25], ["Sb", "4a", 0, 0, 0], ["F", "4e", 0, 0.1317, 0.25], ["F", "8f", 0.0108, 0.3111, 0.9615], ["F", "8f", 0.2454, 0.0269, 0.6304]], "relaxed_in": "r²SCAN", "starting_structure": "a calculated one from the Materials Project"}, "values": {"sites": {"Ca": {"Vzz_1e21_V_per_m2": -3.11, "asymmetry": 0.29, "isotope": "43Ca", "quadrupole_coupling_size_MHz": 3.06, "highest_NQR_line_MHz": 0.651}, "Sb": {"Vzz_1e21_V_per_m2": 10.9, "asymmetry": 0.6, "Vzz_axis": "along c", "isotope": "121Sb", "quadrupole_coupling_size_MHz": 143, "highest_NQR_line_MHz": 40.5}, "F1": {"Vzz_1e21_V_per_m2": -6.02, "asymmetry": 0.91}, "F2": {"Vzz_1e21_V_per_m2": 5.34, "asymmetry": 0.81}, "F3": {"Vzz_1e21_V_per_m2": 6.61, "asymmetry": 0.17}}}, "ground_state": {"method": "r²SCAN", "program": "dft", "energy_above_hull_meV_per_atom": 164, "magnetic_order": "none"}, "notes_on_the_results": {"notes": ["By Löwdin's projections, Sb's p orbital along the axis of Vzz holds 0.41 electrons, and the two across it 0.44 each on average. These counts move charge from anions to cations, so they compare only between sites with like neighbours, and to about 0.03 electron. In our tests an imbalance of under 0.2 electron followed the gradient poorly.", "Where the asymmetry is near 1, Vzz's sign and axis say little.", "The remaining notes are on the crystal's structure and ground state.", "Another structure of this formula, one from the Materials Project in space group Cmcm, lies 153 meV per atom below the crystal."]}, "run_times": {"this_property": ["r²SCAN single point with electric field gradients (14 atoms, 180 k-points): 9 s on 16 vCPUs (Intel Xeon).", "r²SCAN single point (14 atoms, 180 k-points): 12 s on 16 vCPUs (Intel Xeon).", "Together these used 5.6 vCPU-minutes."]}}